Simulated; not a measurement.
{"formula": "LaBrCl2", "space_group": "P2_1/m", "property": "band gap", "method": {"name": "HSE06, without phonons or spin–orbit coupling, but for the values that name the coupling", "program": "dft"}, "notes": ["The change that spin–orbit coupling makes to the gap is from HSE06 made self-consistent with it."], "structure": {"cell": {"a": 7.367, "b": 4.414, "c": 7.659, "beta": 117.27}, "sites": [["La", "2e", 0.1694, 0.25, 0.3351], ["Br", "2e", 0.7791, 0.25, 0.9233], ["Cl", "2e", 0.1052, 0.25, 0.6884], ["Cl", "2e", 0.5968, 0.25, 0.4019]], "relaxed_in": "r²SCAN+rVV10", "starting_structure": "a calculated one from the Open Quantum Materials Database"}, "values": {"band_gap_eV": 5.15, "gap_type": "direct", "valence_top_at": "Γ", "conduction_bottom_at": "Γ", "least_direct_gap_eV": 5.15, "band_gap_with_spin_orbit_eV": 5.04, "least_direct_gap_with_spin_orbit_eV": 5.04}, "ground_state": {"method": "r²SCAN+rVV10", "program": "dft", "energy_above_hull_meV_per_atom": 0, "band_gap_eV": 3.97, "magnetic_order": "none"}, "notes_on_the_results": {"on_the_method": {"known_error": "In our tests on ten ionic halides to which it gave 4 to 6 eV, HSE06 was 1.1 to 2.6 eV narrower than the measured band gap."}}, "run_times": {"this_property": ["HSE06 single point with band energies (8 atoms, 30 k-points, bands at 7 k-points): 11 s on 16 vCPUs (AMD EPYC).", "r²SCAN+SOC single point with band energies (8 atoms, 32 k-points, with a search for the band edges over many further k-points): 6 s on 16 vCPUs (AMD EPYC).", "HSE06+SOC single point with band energies (8 atoms, 30 k-points, bands at 1 k-point): 50 s on 16 vCPUs (AMD EPYC).", "r²SCAN single point, 2 runs (8 atoms): 5 s (45 k-points) and 9 s (180 k-points) on 4 vCPUs (AMD EPYC).", "r²SCAN single point with band energies, 2 runs (8 atoms, 45 k-points): 5 s (bands at 18 k-points) and 8 s (bands at 100 k-points) on 4 vCPUs (AMD EPYC).", "Together these used 20 vCPU-minutes."]}}